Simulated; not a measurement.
{"film": "amorphous In–Ga–Zn oxide (In:Ga:Zn = 1:4:1)", "defect": "one added H", "method": "Plane-wave PAW DFT in VASP 6.6.1, with the potentials In_d, Ga_d_GW, Zn, O and H, at 450 eV, in a periodic amorphous cell of about 72 metal atoms, made self-consistent at the one k-point (¼, ¼, ¼). Each run begins with a rough one in PBEsol, which in a charged cell gives a BRMIX warning, as it starts from neutral atoms. Every run is a single point at a structure that r²SCAN relaxed in our DFT code, in a cell that a learned potential had quenched. A defect's structure is a minimum from a search about one site. It needn't be the lowest there, nor its charge the stable one. The cell has one defect for about 100 O, and a uniform background cancels any charge. Its O are matched to the perfect film's by the least movement, which also names any vacant site, and a distance from the defect is from the nearest of that site and its H. r²SCAN and LAK are meta-GGAs, and HSE06 is a screened hybrid. A shift is a core electron's binding energy, as XPS sees it, less its element's mean in the perfect cell. An initial-state shift has no hole, and is that of the depth of r²SCAN's 1s level, for the metals too. A shift with the hole comes from the cost in total energy of taking an electron from one atom's O 1s, In 3d, Ga 2p or Zn 2p shell and out of the cell, while the valence electrons relax, without spin, and the atoms and the other core electrons are held. That cost less the 1s level's depth is set against its mean over eight O, or two atoms of that metal, drawn at random from the perfect cell, and the difference is added to the initial-state shift. A defect's cell is aligned with the perfect one on the levels of the half of the atoms that lie furthest from the defect. The atoms described are any hydroxyl's O, the nearest metal to any H on metal and, where electrons are trapped, the nearby metal or pair of metals whose spheres gain most s electrons in r²SCAN. Beside an H, those must also match the metals that hold the electrons in our DFT code. If that leaves no O or no metal, the most changed one is added, which is that within 4 Å whose 1s level the defect moves most, up or down. In, Ga and Zn count as bonded to O within 2.65, 2.35 and 2.5 Å, and to H within 2.45, 2.2 and 2.25, and H to O within 1.3.", "film's_making": "The film is modelled by 8 cubic, periodic and stoichiometric cells of 174 atoms, with no surface and no hydrogen of their own. A learned potential cooled each from a melt, at 10 K/ps from 1,900 to 700 K, at no pressure. r²SCAN relaxed the cells to zero pressure, though a cube keeps a shear stress of about 1 GPa, and aged them: it put a vacancy (neutral, and +2) or a proton at each O, or a hydride beside each metal atom, relaxed, undid that and relaxed again, and kept any form that was over 0.04 eV lower with no O–O or metal–metal bond. A wider search can still find lower ones. A sputtered or ALD film isn't made so, and its structure may differ.", "known_errors": "An initial-state shift can have the wrong sign beside a defect: in our first 450 or so defects, r²SCAN's hole added 0.4 to 1.0 eV at a hydroxyl, and took 0.3 to 1.0 eV from a metal with trapped electrons, 0.2 ± 0.1 from a hydride's metal and 0.1 ± 0.2 from an O beside a vacancy. Beside a charged defect that was alone, with no free carriers, the shifts would be roughly 0.2 eV higher for each positive charge and lower for each negative one, which can be 100% of them, and that isn't added. The few drawn atoms leave the zero of the shifts with a hole unsure by about 0.04 eV, or 8% of a shift of 0.5 eV. In five defects' cells, a cutoff of 600 eV or four k-points moved r²SCAN's shifts by at most 0.01 eV, or 2% of their mean size. Between gases, such shifts were within about 5% of those of PySCF with all electrons, though each metal had only two or three gases. No larger cell was tried, and no second code has repeated a film.", "lab_check": "Against hydroxyls' measured O 1s shifts in eight crystalline hydroxides and oxyhydroxides, r²SCAN's were 14% (0.16 eV) off on average, mostly too small, which passes our bar of 25%. LAK's and HSE06's were 12% off. In amorphous InGaZnO₄, ZnGa₂O₄ and ZnAl₂O₄, seven separations of O 1s from a metal's line, less the same in that metal's own oxide, were 92% (0.23 eV) off in r²SCAN, which misses that bar, though the sources themselves scatter by 0.1 to 0.3 eV. The shifts of metal–metal bonds in GaSe and InSe had the right sign and were 33% too small, but are too few for a test. No shift at a vacancy or a hydride was checked.", "series": "XPS shifts: added H atoms in amorphous In–Ga–Zn oxide (In:Ga:Zn = 1:4:1)", "cell": {"name": "cell 2, site 164", "atoms_with_no_defect": "In12 Ga48 Zn12 O102", "side_Å": 12.82, "film's_density_g/cm³": 5.53}, "charge": "−1", "hydrogen_is": "a hydroxyl", "atoms_within_4_Å_of_the_defect_or_described_below,_by_their_numbers_in_this_cell,_xyz_in_Å": "H 174: 0.00 0.00 0.00; O 155: 0.50 0.85 -0.08; O 84: -1.20 -1.23 -0.04; O 105: 0.70 -0.90 2.02; Ga 34: 1.45 0.95 1.63; Ga 15: -0.93 -1.21 -1.88; Ga 30: 1.47 0.97 -1.66; Ga 13: -2.43 0.18 0.61; O 138: 0.71 -0.51 -2.52; Ga 36: -0.35 -2.54 1.13; O 130: 1.27 -2.50 0.13; Zn 71: -1.87 2.07 -0.72; O 153: 2.97 0.05 0.93; Ga 31: 2.50 -1.70 1.37; O 164: -2.09 0.60 2.52; O 148: 1.83 2.77 1.14; Ga 33: -0.62 -0.59 3.43; O 145: -1.48 1.89 -2.63; O 170: 0.54 1.24 3.31; O 171: 1.10 2.68 -2.22; O 127: -2.50 -0.61 -2.62; O 137: -1.43 -2.18 2.69; O 73: -0.89 -2.93 -2.45; O 133: 3.28 1.60 -1.63", "about_this_form": ["A wider search in r²SCAN has since found a lower form at this site and charge.", "In r²SCAN this form's highest filled level lies over the conduction edge or within 0.3 eV of it, so in a larger cell the band may take its electrons.", "Its H is bonded as at charge +1, and metals nearby trap the two further electrons. Except in Ga-rich films with no In, such forms nearly always lie over their site's form at +1 in HSE06, even with the Fermi level at the conduction edge."], "atoms": [{"line": "O 1s of atom 155", "is": "a hydroxyl's O", "neighbours_(and_how_many_O_each_metal_has)": "Ga at 1.86 Å (4 O), Ga at 1.96 Å (5 O); H at 0.989 Å", "from_the_defect_Å": 0.99, "in_the_perfect_film": "Ga at 1.87 Å (4 O), Ga at 1.91 Å (5 O), Zn at 2.04 Å (4 O)", "moved_from_there_Å": 0.54, "initial-state_shift_in_r²SCAN_eV": 0.85, "of_which_the_change_from_the_perfect_film_eV": 0.73, "shift_with_the_hole_eV": {"r²SCAN": 1.34, "LAK": 1.43, "HSE06": 1.33}}, {"line": "Ga 2p of atom 13", "is": "a metal with a share of the trapped electrons", "neighbours": "O at 1.89, 1.97 and 1.99 Å; nearest metal Zn at 2.37 Å", "from_the_defect_Å": 2.51, "in_the_perfect_film": "O at 1.82, 1.83, 1.84 and 1.94 Å; nearest metal Ga at 2.96 Å", "moved_from_there_Å": 0.99, "s_electrons_gained_in_r²SCAN": 0.16, "initial-state_shift_in_r²SCAN_eV": -0.31, "of_which_the_change_from_the_perfect_film_eV": -0.55, "shift_with_the_hole_eV": {"r²SCAN": -0.8, "LAK": -0.85, "HSE06": -0.9}}, {"line": "Zn 2p of atom 71", "is": "a metal with a share of the trapped electrons", "neighbours": "O at 1.94, 1.97 and 2.19 Å; nearest metal Ga at 2.37 Å", "from_the_defect_Å": 2.88, "in_the_perfect_film": "O at 1.94, 1.97, 2.04 and 2.08 Å; nearest metal Ga at 3.20 Å", "moved_from_there_Å": 0.32, "s_electrons_gained_in_r²SCAN": 0.11, "initial-state_shift_in_r²SCAN_eV": 0.21, "of_which_the_change_from_the_perfect_film_eV": -0.01, "shift_with_the_hole_eV": {"r²SCAN": -0.46, "LAK": -0.54, "HSE06": -0.57}}], "other_atoms_within_4_Å": {"columns": "the atom (and its neighbours), its distance from the defect in Å, its initial-state shift in r²SCAN, and the change in that from the perfect film, in eV", "rows": ["O 84 (Ga3) 1.72 0.15 0.00", "O 105 (Ga4) 2.32 -0.71 -0.37", "Ga 34 (5 O) 2.38 0.00 -0.08", "Ga 15 (4 O) 2.42 0.25 0.09", "Ga 30 (4 O) 2.42 0.71 0.19", "O 138 (Ga3) 2.66 0.89 0.14", "Ga 36 (6 O) 2.80 -0.09 -0.21", "O 130 (Ga3) 2.81 -0.15 0.03", "O 153 (InGa2) 3.11 -0.32 -0.15", "Ga 31 (5 O) 3.32 -0.06 -0.10", "O 164 (Ga4, was Ga3) 3.33 0.10 -0.12", "O 148 (Ga2Zn) 3.51 -0.24 0.11", "Ga 33 (6 O, was 5 O) 3.53 -0.04 -0.21", "O 145 (Ga2Zn) 3.57 -0.35 0.05", "O 170 (Ga4) 3.57 0.00 -0.41", "O 171 (Ga3) 3.65 -0.05 0.14", "O 127 (Ga3) 3.67 0.26 0.15", "O 137 (InGa2, was InGa3) 3.74 -0.30 -0.81", "O 73 (Ga2Zn) 3.92 0.21 0.15", "O 133 (In2Ga2) 4.00 0.70 0.13"]}, "initial-state_shifts_in_r²SCAN_of_the_cell's_101_O_other_than_a_hydroxyl's": {"mean_change_from_the_perfect_film_of_the_14_within_4_Å_eV": -0.07, "greatest_eV": {"here": 1.05, "at_the_same_sites_in_the_perfect_film": 1.29}, "number_over_+0.8_eV": {"here": 2, "at_the_same_sites_in_the_perfect_film": 1}}, "rough_addition_to_the_shifts_beside_the_defect_if_it_were_alone,_with_no_background_or_free_carriers,_as_a_point_charge_in_the_film's_calculated_static_permittivity_eV": -0.22, "mean_seconds_for_one_hole_on_16_vCPUs,_with_the_last_two_starting_from_r²SCAN's_orbitals": {"the start in PBEsol": 294, "r²SCAN": 423, "LAK": 419, "HSE06": 3325}, "run_times": ["r²SCAN ground state, with core levels and field gradients, in VASP, 2 runs (174 to 175 atoms): 726 to 825 s each on 16 vCPUs (AMD EPYC, Intel Xeon).", "single points with a core hole in r²SCAN, then LAK, then HSE06, in VASP, 3 runs (175 atoms): 3,196 to 5,197 s each on 16 vCPUs (AMD EPYC, Intel Xeon).", "LAK ground state, with core levels and field gradients, in VASP (175 atoms): 1,112 s on 16 vCPUs (AMD EPYC).", "HSE06 ground state, with core levels and field gradients, in VASP (175 atoms): 3,580 s on 16 vCPUs (Intel Xeon)."]}